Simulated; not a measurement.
{"formula": "CuMnIn4Se8", "space_group": "R3m", "property": "magnetic ground state among collinear orders", "method": {"name": "r²SCAN+rVV10", "program": "dft", "known_error": "On metals of V to Ni other than oxides and halides in our tests, it told rightly whether a magnet has a net moment or is an antiferromagnet in 82 of 96, made strong magnets' net moments 14% too large on average, and gave moments to 13 of 22 that have no magnetic order. Its competing phases and elements may have used any of our builds. Put on one zero, their energies agreed within 0.13 meV per atom in nine of ten, but about one magnetic run in fifty ended in another state."}, "notes": ["The moments are spins alone, and a site's is that within a sphere whose radius is about 0.4 of its atom's shortest bond.", "A label such as Se4 counts that element's sites, in the structure's order.", "The polarisation is averaged over about 0.1 eV.", "Moments that are too large can reverse the polarisation's sign, as they do in iron.", "Without a U, r²SCAN+rVV10 can turn an insulating sulfide or selenide with moments into a metal, as r²SCAN did GaV₄S₈ in our tests, though most such metals had no gap in HSE06 either.", "r²SCAN+rVV10 can give a metal moments that are too large, or that the real one lacks, and can choose the wrong order."], "caution": "Some of these results are doubtful; see the notes after them.", "structure": {"cell": {"a": 7.865, "c": 19.09}, "sites": [["Cu", "3a", 0, 0, 0], ["Mn", "3a", 0, 0, 0.3709], ["In", "3a", 0, 0, 0.755], ["In", "9b", 0.159, 0.841, 0.2127], ["Se", "3a", 0, 0, 0.1281], ["Se", "3a", 0, 0, 0.6188], ["Se", "9b", 0.1507, 0.8493, 0.4597], ["Se", "9b", 0.1715, 0.8285, 0.9637]], "relaxed_in": "r²SCAN+rVV10", "starting_structure": "a calculated one from the Alexandria database"}, "values": {"magnetic_order": "ferromagnetic", "kind_of_order_is_decided_in_this_method": true, "net_moment_μB_per_formula_unit": 4.0, "magnetisation_T": 0.14, "site_moments_μB": {"Cu": -0.12, "Mn": 4.08, "Se4": -0.06}, "spin_polarisation_at_fermi_level_percent": 100, "list_of_orders": [{"order": "parallel spins", "energy_meV_per_magnetic_atom": 0}, {"order": "spins opposed in 1/6 of the Mn–Mn pairs at 7.82 Å", "energy_meV_per_magnetic_atom": 26}, {"order": "spins opposed in all of the Mn–Mn pairs at 7.82 Å", "energy_meV_per_magnetic_atom": 29}, {"order": "spins opposed in 1/3 of the Mn–Mn pairs at 7.82 Å", "energy_meV_per_magnetic_atom": 46}]}, "ground_state": {"method": "r²SCAN+rVV10", "program": "dft", "energy_above_hull_meV_per_atom": 20}, "notes_on_the_results": {"notes": ["By their coarse meshes of k-points, the list's energies can be several meV off.", "This is the lowest state found from seven collinear starts. The list's distances and energies, per Mn, are from rougher runs with fewer k-points, on the structure relaxed from parallel spins. With the two compared states relaxed and with the full k-points, the best other state of short period (spins opposed in all of the pairs at 7.82 Å) lies 30 meV per Mn higher. An order that turns over less often, as with two layers up and two down, or unevenly, as with one spin in four, lies closer to parallel spins, at +26 meV per Mn in the rougher runs, but isn't counted as the best other state. The list leaves out further states, from +69 up.", "The Mn ions lie on a symmetry axis and, by a rough count from the net moment, may have their d level partly filled. Uniform strains that split it led to no clearly lower state, but no run started from a Jahn–Teller distortion that alternates from ion to ion. So r²SCAN+rVV10 could have missed a gap that needs such a distortion, or an order of the orbitals or charges.", "The minority spin has a gap of 0.44 eV, with the Fermi level within 0.05 eV of its upper edge."]}}